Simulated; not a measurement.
{"formula": "C10H26Cl2MgN6O8", "space_group": "P-1", "property": "effective masses", "method": {"name": "r²SCAN+rVV10 without spin–orbit coupling or phonons, as the bare bands' conductivity masses, averaged over each edge's carriers at 300 K", "program": "The DFT code and BoltzTraP2 26.3.1"}, "notes": ["A carrier's mass is the harmonic mean over directions.", "The distance to the next band is the least at one k-point, among the states within 0.1 eV of the edge.", "Values are capped at 50 mₑ. A heavier mass is only rough, and the interpolation's noise can make it far too light.", "Coordinates of k are in the reciprocal axes of the conventional cell.", "The remaining notes are on the crystal's structure and ground state.", "In a crystal of molecules, the gap in r²SCAN+rVV10 was typically 35 to 45% narrower than by G₀W₀ in our tests."], "values": {"electron_mass_mₑ": 5.6, "electron_masses_by_direction_mₑ": {"at 3° from [110]": 2.2, "at 6° from [1−10]": 13, "at 6° from the normal to the ab plane": "over 50"}, "electron_density_of_states_mass_mₑ": 5.9, "effective_density_of_conduction_states_at_300_K_per_cm3": 3.6e+20, "conduction_bottom_at": "zone-boundary point k = (0, 0.5, −0.5)", "distance_to_the_next_conduction_band_eV": 0.37, "hole_mass_mₑ": 6.5, "hole_masses_by_direction_mₑ": {"at 2° from [110]": 3.0, "at 2° from [1−10]": 7.7, "normal to the ab plane": "over 50"}, "hole_density_of_states_mass_mₑ": 9.7, "effective_density_of_valence_states_at_300_K_per_cm3": 7.6e+20, "valence_top_at": "near k = (−0.23, 0.06, 0.42)", "distance_to_the_next_valence_band_eV": 0.19}, "structure": {"cell": {"a": 7.446, "b": 7.473, "c": 10.121, "alpha": 104.09, "beta": 93.72, "gamma": 116.58}, "sites": [["N", "2i", 0.1209, 0.8455, 0.6071], ["N", "2i", 0.1137, 0.3298, 0.608], ["N", "2i", 0.438, 0.8656, 0.6277], ["H", "2i", 0.0282, 0.4713, 0.7765], ["H", "2i", 0.1392, 0.863, 0.7817], ["H", "2i", 0.1148, 0.0056, 0.2553], ["H", "2i", 0.1596, 0.8454, 0.1469], ["H", "2i", 0.239, 0.8337, 0.9162], ["H", "2i", 0.2851, 0.4072, 0.0722], ["H", "2i", 0.3142, 0.6359, 0.3571], ["H", "2i", 0.3222, 0.2477, 0.6887], ["H", "2i", 0.3201, 0.4729, 0.7963], ["H", "2i", 0.3883, 0.2694, 0.0239], ["H", "2i", 0.4358, 0.4902, 0.6485], ["H", "2i", 0.4787, 0.9716, 0.7236], ["H", "2i", 0.4521, 0.1625, 0.412], ["Mg", "1a", 0, 0, 0], ["C", "2i", 0.0212, 0.6184, 0.3326], ["C", "2i", 0.0642, 0.2162, 0.468], ["C", "2i", 0.2076, 0.6769, 0.4063], ["C", "2i", 0.2564, 0.7976, 0.5478], ["C", "2i", 0.3112, 0.3887, 0.69], ["O", "2i", 0.0646, 0.902, 0.1612], ["O", "2i", 0.1262, 0.8489, 0.8765], ["O", "2i", 0.1948, 0.1755, 0.4163], ["O", "2i", 0.2803, 0.2746, 0.0723], ["Cl", "2i", 0.3669, 0.7316, 0.0746]], "relaxed_in": "r²SCAN+rVV10", "starting_structure": "a measured one from the Crystallography Open Database"}, "ground_state": {"method": "r²SCAN+rVV10", "program": "dft", "energy_above_hull_meV_per_atom": 100, "magnetic_order": "none"}, "notes_on_the_results": {"notes": ["Electrons, whose edge lies at the zone-boundary point k = (0, 0.5, −0.5): 2.25 mₑ at 3° from [110], 12.8 at 6° from [1−10] and 56 at 6° from the normal to the ab plane, with a harmonic mean of 5.55. Their density-of-states mass, with all bands and valleys, is 5.85 mₑ. At the edge's own wavevector, the next band lies 0.57 eV higher. Among the states within 0.1 eV of the edge, that vertical distance falls to about 0.37 eV.", "Holes, whose edge lies at a point near k = (−0.23, 0.06, 0.42): 3.04 mₑ at 2° from [110], 7.72 at 2° from [1−10] and 980 normal to the ab plane, with a harmonic mean of 6.52. Their density-of-states mass, with all bands and valleys, is 9.75 mₑ. At the edge's own wavevector, the next band lies 0.46 eV lower. Among the states within 0.1 eV of the edge, that vertical distance falls to about 0.19 eV.", "The remaining notes are on the crystal's structure and ground state.", "Its volume ends 11% smaller and its cell's b ends 6% shorter than in the measured structure from which it began. The calculation leaves out thermal and zero-point expansion."], "on_the_method": {"known_error": "We have no test on crystals of molecules or on bands as narrow as its electrons' and holes', whose masses depend strongly on the functional, and whose real carriers often hop as small polarons."}}, "run_times": {"this_property": ["r²SCAN+rVV10 single point with band energies, 6 runs (53 atoms, 18 k-points): from 6 s (bands at 1 k-point) to 35 s (bands at 320 k-points) on 16 vCPUs (AMD EPYC), summing to 2.4 min.", "BoltzTraP2, band interpolation and Boltzmann transport (53 atoms, 4 bands, 521 irreducible k-points): 8 s on 4 vCPUs (AMD EPYC).", "Together these used 38 vCPU-minutes."]}}